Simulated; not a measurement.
{"formula": "KMgCrBr6", "space_group": "P-31c", "property": "effective masses", "method": {"name": "r²SCAN+U+rVV10 without spin–orbit coupling or phonons, as the bare bands' conductivity masses, averaged over each edge's carriers at 300 K", "program": "The DFT code and BoltzTraP2 26.3.1"}, "notes": ["A carrier's mass is the harmonic mean over directions.", "The distance to the next band is the least at one k-point, among the states within 0.1 eV of the edge.", "A density-of-states mass is that of one band with both spins which would hold as many carriers.", "The moments are held in their order, which a real crystal may have lost at 300 K. Another order, even of nearly the same energy, can halve or double a heavy mass.", "Values are capped at 50 mₑ. A heavier mass is only rough, and the interpolation's noise can make it far too light.", "These masses can depend strongly on the U, and with the same U two codes differed by a quarter in one of our tests. Real carriers in such a crystal may hop as small polarons, which are left out.", "Coordinates of k are in the reciprocal axes of the conventional cell.", "The remaining notes are on the crystal's structure and ground state.", "In our tests on five chlorides and bromides, the gap in r²SCAN with a U was up to 1.5 eV too narrow.", "r²SCAN+U+rVV10 can choose the wrong magnetic order, or give one to a crystal that really has none."], "caution": "Some of these results are doubtful; see the notes after them.", "structure": {"cell": {"a": 6.697, "c": 14.14}, "sites": [["K", "2b", 0, 0, 0], ["Mg", "2c", "1/3", "2/3", 0.25], ["Cr", "2d", "2/3", "1/3", 0.25], ["Br", "12i", 0.0149, 0.3742, 0.6459]], "relaxed_in": "r²SCAN+U+rVV10 (U = 1 eV on Cr)", "starting_structure": "a calculated one from the Alexandria database"}, "values": {"electron_mass_mₑ": 17, "electron_masses_by_direction_mₑ": {"in the ab plane": 12, "along c": "over 50"}, "electron_density_of_states_mass_mₑ": 14, "effective_density_of_conduction_states_at_300_K_per_cm3": 1.4e+21, "conduction_bottom_at": "near k = (0.62, −0.24, 0.11)", "distance_to_the_next_conduction_band_of_its_spin_eV": 0.0, "distance_to_the_conduction_bottom_of_the_other_spin_eV": 1.54, "hole_mass_mₑ": 9.2, "hole_masses_by_direction_mₑ": {"in the ab plane": 7.3, "along c": 19}, "hole_density_of_states_mass_mₑ": 9.2, "effective_density_of_valence_states_at_300_K_per_cm3": 7e+20, "valence_top_at": "near k = (0.62, −0.24, 0.11)", "distance_to_the_next_valence_band_of_its_spin_eV": 0.0, "distance_to_the_valence_top_of_the_other_spin_eV": 0.1}, "ground_state": {"method": "r²SCAN+U+rVV10", "program": "dft", "energy_above_hull_meV_per_atom": 32, "magnetic_order": "ferromagnetic", "kind_of_order_is_decided_in_this_method": false}, "notes_on_the_results": {"notes": ["Electrons, whose edge lies at a point near k = (0.62, −0.24, 0.11): 12.5 mₑ in the ab plane and 60 along c, with a harmonic mean of 17.0. Their density-of-states mass, that of one band with both spins which would hold as many carriers as all their valleys do, is 14.3 mₑ. At the edge's own wavevector, the next band of its spin lies 0.01 eV higher. Among the states within 0.1 eV of the edge, that vertical distance falls to zero. The other spin's edge lies about 1.54 eV higher.", "HSE06 puts the conduction bottom near k = (0.62, −0.25, 0.02), so the electrons' masses may differ from these.", "HSE06 puts the valence top at Γ, so the holes' masses may differ from these.", "The remaining notes are on the crystal's structure and ground state.", "The magnetic order is undecided, since the lowest states are too close to rank with confidence."], "on_the_method": {"known_error": "We have no test on magnets or on bands as narrow as its electrons' and holes', whose masses depend strongly on the functional and the U, and whose real carriers often hop as small polarons."}}, "run_times": {"this_property": ["r²SCAN+U+rVV10 single point with band energies, 6 runs (18 atoms, 75 k-points, spin-polarised): from 16 s (bands at 2 k-points) to 1.8 min (bands at 320 k-points) on 16 vCPUs (Intel Xeon), summing to 5.4 min.", "BoltzTraP2, band interpolation and Boltzmann transport (18 atoms, 23 bands, 114 irreducible k-points): 6 s on 4 vCPUs (AMD EPYC).", "Together these used 87 vCPU-minutes."]}}